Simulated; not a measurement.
{"formula": "Ca2ScZrAs4", "space_group": "P2/m", "property": "optical response and colour of a metal", "method": {"name": "r²SCAN", "program": "dft", "known_error": "In our tests on 21 metals, its reflectance near 633 nm missed the measured one by 4 percentage points in the median, but by 19 to 28 in copper, TiN and AuAl₂, and in an earlier test by 38 in VN."}, "notes": ["The spectrum is that of independent particles, without local fields or spin–orbit coupling. The free electrons' damping isn't calculated, but taken as 0.1 eV. The transitions between bands are smeared by 0.1 eV, and their lifetimes, which would smooth peaks and dips, are left out.", "A reflectance is a flat surface's at normal incidence, and the colour is that of its mirror reflection in daylight. They and ε are means over polarisations. The film is free-standing and has that mean ε, and the sunlight is AM1.5G. The sphere is far smaller than the wavelength, and a value for a range is a mean over photon energy. The dip is the lowest clear local minimum from 390 to 750 nm, and its place is only rough.", "The lowest plasmon is taken as the first energy at which ε₁ rises through zero with an ε₂ under 2, or under 5 if that zero is sharp. The strongest peak of energy loss can lie far higher. Over 8 eV ε₁ often grazes zero, so the plasmon can be many eV wide, and another zero could have counted. Its energy hasn't been tested against measurement."], "values": {"unscreened_plasma_energy_of_free_electrons_eV": 3.0, "least_unscreened_plasma_energy_over_polarisations_eV": 2.31, "polarisation_of_plasmon_and_onset": "in the direction in which the crystal conducts best", "lowest_plasmon_eV": 16.35, "interband_onset_eV": null, "reflectance_percent": {"450 nm": 28, "550 nm": 39, "633 nm": 38, "650 nm": 38}, "permittivity_at_633_nm": {"ε1": 4.0, "ε2": 11}, "dip_in_reflectance": {"wavelength_nm": 410, "reflectance_percent": 25}, "interband_ε2": {"0.5 eV": 15, "0.75 eV": 17, "1 eV": 10, "1.25 eV": 14, "1.5 eV": 12, "2 eV": 11, "3 eV": 5.2, "5 eV": 10}, "colour_CIELAB": {"L*": 68, "a*": -4, "b*": 13, "C*": 14}, "sunlight_absorbed_by_an_opaque_piece_percent": 60, "daylight_through_a_10_nm_film_percent": 42, "width_of_hyperbolic_range_eV": 0.0, "absorption_of_a_small_sphere_in_water_um2_per_um3": {"400 to 700 nm": 19, "700 to 1350 nm": 8.2}, "mean_interband_ε2_from_800_to_2500_nm": 14}, "structure": {"cell": {"a": 6.889, "b": 3.976, "c": 7.16, "beta": 108.66}, "sites": [["Ca", "1a", 0, 0, 0], ["Ca", "1e", 0.5, 0.5, 0], ["Sc", "1f", 0, 0.5, 0.5], ["Zr", "1g", 0.5, 0, 0.5], ["As", "2m", 0.2429, 0, 0.7238], ["As", "2n", 0.2596, 0.5, 0.2753]], "relaxed_in": "r²SCAN", "starting_structure": "a calculated one from the Alexandria database"}, "ground_state": {"method": "r²SCAN", "program": "dft", "energy_above_hull_meV_per_atom": 45, "magnetic_order": "none"}, "notes_on_the_results": {"notes": ["The free electrons' plasma energy is 3.00 eV (3.3 along b, 3.3 along a and 2.3 perpendicular to the ab plane). The plasmon is given for light polarised in the direction in which the crystal conducts best. That polarisation's ε₁ first rises through zero at 0.97 eV, but with an ε₂ of 13 that is too damped to count as a plasmon. The lowest zero that is sharp, or has little loss, is the plasmon at 16.35 eV.", "Up to 8 eV, the mean ε₂ of the transitions between bands has local peaks of 19 at 0.6 eV, 14 at 1.3 eV, 10 at 4.9 eV and 6.5 at 7.6 eV. For light polarised in the direction in which the crystal conducts best, the ε₂ of the transitions between bands is already over 1 at 0.3 eV, the lowest energy that is looked at, so no onset is given. A clear window, in which it stays under 1 just above the plasmon, is looked for only where the plasmon lies under 5 eV.", "At 633 nm, depending on the polarisation, the reflectance runs from 33 to 42%, a contrast of 9 points.", "Between 0.5 and 5 eV, a small sphere of it in water absorbs with its most prominent peak at 2.52 eV, where its cross-section for each volume is 24 μm² per μm³ and ε is −0.01 + 7.0i for the polarisation that absorbs most. By 5 eV that cross-section has risen further, to 44. The sphere's plasmon needs ε₁ near −3.5 and a small ε₂.", "From 5.03 eV to 6.17 eV, ε₁ is negative for one polarisation and positive for another, and that is the widest of several such stretches. But to count as hyperbolic it has to be larger in size than ε₂ in both, and no such range is 0.05 eV wide. Within that stretch it comes nearest at 5.36 eV, where ε is −1.2 + 8.1i at 4° from a and 0.77 + 8.6i nearly perpendicular to the ab plane."]}, "run_times": {"this_property": ["r²SCAN single point with independent-particle optics (8 atoms, 336 k-points, 168-point k-mesh for the optics, 125 bands, k·p interpolation between the k-points): 98 s on 4 vCPUs (AMD EPYC)."]}}